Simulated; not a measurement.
{"formula": "HgPaSnI6", "space_group": "P-31c", "property": "altermagnetism and spin splitting", "method": {"name": "r²SCAN+rVV10", "program": "dft", "known_error": "Its classing of a given order agreed with a second analysis for all 137 antiferromagnets in our tests, so it is as sure as the calculated order and structure."}, "notes": ["These values belong to the calculated collinear order, which may well not be the real one, and another order would have others.", "The values leave out spin–orbit coupling.", "The remaining notes are on the crystal's structure and ground state.", "Few compounds of Pa have been made, so a missing competing phase is likelier than usual.", "A partly filled 5f shell has several states in r²SCAN, and a calculation can end in one that is up to 0.1 eV per atom above the lowest, with another gap and another ranking of the magnetic orders.", "The moments on protactinium are the spins alone, without the orbital moment, which opposes the spin and is usually as large or larger. The real moments on protactinium, and their order, may be quite different, or they may vanish.", "r²SCAN puts the filled 5f levels of protactinium too high and the empty ones too low, so the real gap may be much wider than r²SCAN's, as it was by 1.5 to 2 eV in our tests of three dioxides.", "With spin–orbit coupling a gap in r²SCAN+rVV10 is usually too narrow, so it needn't be nearer the real one than the gap without.", "r²SCAN+rVV10 can choose the wrong magnetic order, or give one to a crystal that really has none."], "caution": "The crystal's structure or ground state is in some doubt; see the notes after the results.", "values": {"is_altermagnet": false, "largest_spin_moment_within_a_sphere_μB": 1.04}, "structure": {"cell": {"a": 7.975, "c": 15.198}, "sites": [["Hg", "2b", 0, 0, 0], ["Pa", "2c", "1/3", "2/3", 0.25], ["Sn", "2d", "2/3", "1/3", 0.25], ["I", "12i", 0.0108, 0.373, 0.1326]], "relaxed_in": "r²SCAN+rVV10", "starting_structure": "a calculated one from the Alexandria database"}, "ground_state": {"method": "r²SCAN+rVV10", "program": "dft", "energy_above_hull_meV_per_atom": 58, "magnetic_order": "antiferromagnetic", "kind_of_order_is_decided_in_this_method": false}, "notes_on_the_results": {"notes": ["In the calculated order, spins are parallel out to 7.98 Å, and opposed in all of the Pa–Pa pairs at 8.89 Å and in all at 11.94 Å. The real crystal's pattern can be another.", "It isn't an altermagnet, since an inversion takes one spin's atoms to the other's, which makes the two spins' bands the same at every k-point. None of the orders that were searched is one.", "The remaining notes are on the crystal's structure and ground state.", "The crystal's relaxation moved far from the starting structure.", "The crystal's strongest bonds, judged by their lengths, formed layers before its relaxation, and now form a three-dimensional network.", "The magnetic order is undecided, since the lowest states are too close to rank with confidence. The spins lie 8.0 Å or more apart and hardly couple, so they would be paramagnetic at all but the lowest temperatures.", "The ground state's band edges weren't searched for again with spin–orbit coupling, so its gap with that may be too wide."]}}